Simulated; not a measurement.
{"formula": "Ni7InP2", "space_group": "I4/mmm", "property": "optical response and colour of a metal", "method": {"name": "r²SCAN", "program": "dft", "known_error": "In our tests on 21 metals, its reflectance near 633 nm missed the measured one by 4 percentage points in the median, but by 19 to 28 in copper, TiN and AuAl₂, and in an earlier test by 38 in VN."}, "notes": ["The spectrum is that of independent particles, without local fields or spin–orbit coupling. The free electrons' damping isn't calculated, but taken as 0.1 eV. The transitions between bands are smeared by 0.1 eV, and their lifetimes, which would smooth peaks and dips, are left out.", "A reflectance is a flat surface's at normal incidence, and the colour is that of its mirror reflection in daylight. They and ε are means over polarisations. The film is free-standing and has that mean ε, and the sunlight is AM1.5G. The sphere is far smaller than the wavelength, and a value for a range is a mean over photon energy.", "The lowest plasmon is taken as the first energy at which ε₁ rises through zero with an ε₂ under 2, or under 5 if that zero is sharp. The strongest peak of energy loss can lie far higher. Over 8 eV ε₁ often grazes zero, so the plasmon can be many eV wide, and another zero could have counted. Its energy hasn't been tested against measurement."], "structure": {"cell": {"a": 3.661, "c": 17.936}, "sites": [["Ni", "2a", 0, 0, 0], ["Ni", "4d", 0, 0.5, 0.25], ["Ni", "8g", 0, 0.5, 0.1069], ["In", "2b", 0, 0, 0.5], ["P", "4e", 0, 0, 0.1746]], "relaxed_in": "r²SCAN", "starting_structure": "a calculated one from the Alexandria database"}, "values": {"unscreened_plasma_energy_of_free_electrons_eV": 4.07, "least_unscreened_plasma_energy_over_polarisations_eV": 3.96, "polarisation_of_plasmon_and_onset": "none, as they are those of the mean ε", "lowest_plasmon_eV": 18.6, "interband_onset_eV": null, "reflectance_percent": {"450 nm": 53, "550 nm": 55, "633 nm": 60, "650 nm": 60}, "permittivity_at_633_nm": {"ε1": -6.2, "ε2": 18}, "interband_ε2": {"0.5 eV": 58, "0.75 eV": 47, "1 eV": 47, "1.25 eV": 38, "1.5 eV": 25, "2 eV": 17, "3 eV": 9.2, "5 eV": 5.5}, "plasmonic_quality_−ε1/ε2_at_633_nm": 0.34, "colour_CIELAB": {"L*": 80, "a*": 1, "b*": 3, "C*": 4}, "sunlight_absorbed_by_an_opaque_piece_percent": 38, "daylight_through_a_10_nm_film_percent": 27, "width_of_hyperbolic_range_eV": 0.0, "absorption_of_a_small_sphere_in_water_um2_per_um3": {"400 to 700 nm": 20, "700 to 1350 nm": 4.6}, "mean_interband_ε2_from_800_to_2500_nm": 42}, "ground_state": {"method": "r²SCAN", "program": "dft", "energy_above_hull_meV_per_atom": 20, "magnetic_order": "none"}, "notes_on_the_results": {"notes": ["The free electrons' plasma energy is 4.07 eV (4.1 across c and 4.0 along c). The mean ε₁ first rises through zero at 3.43 eV, but with an ε₂ of 8.4 that is too damped to count as a plasmon. The lowest zero that is sharp, or has little loss, is the plasmon at 18.60 eV.", "The mean ε₂ of the transitions between bands is already over 1 at 0.3 eV, the lowest energy that is looked at, so no onset is given. A clear window, in which it stays under 1 just above the plasmon, is looked for only where the plasmon lies under 5 eV.", "At 633 nm, depending on the polarisation, it reflects 59% across c and 61% along c, a contrast of 3 points by the unrounded values.", "The absorption of a small sphere of it in water has no strong, clear peak between 0.5 and 5 eV, but rises to 73 μm² per μm³ by 5 eV. The sphere's plasmon needs ε₁ near −3.5 and a small ε₂.", "From 7.16 eV to 8 eV, the highest that is looked at, ε₁ is negative for one polarisation and positive for another, and that is the widest of several such stretches. But to count as hyperbolic it has to be larger in size than ε₂ in both, and no such range is 0.05 eV wide. Within that stretch it comes nearest at 7.99 eV, where ε is −0.65 + 4.6i across c and 0.85 + 5.1i along c."]}, "run_times": {"this_property": ["r²SCAN single point with independent-particle optics (10 atoms, 576 k-points, 153 bands, k·p interpolation between the k-points): 1.9 min on 4 vCPUs (AMD EPYC)."]}}